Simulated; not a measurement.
{"formula": "LaCu9Zn3", "space_group": "C2/m", "property": "optical response and colour of a metal", "method": {"name": "r²SCAN", "program": "dft", "known_error": "In our tests on 21 metals, its reflectance near 633 nm missed the measured one by 4 percentage points in the median, but by 19 to 28 in copper, TiN and AuAl₂, and in an earlier test by 38 in VN."}, "notes": ["The spectrum is that of independent particles, without local fields or spin–orbit coupling. The free electrons' damping isn't calculated, but taken as 0.1 eV. The transitions between bands are smeared by 0.1 eV, and their lifetimes, which would smooth peaks and dips, are left out.", "A reflectance is a flat surface's at normal incidence, and the colour is that of its mirror reflection in daylight. They and ε are means over polarisations. The film is free-standing and has that mean ε, and the sunlight is AM1.5G. The sphere is far smaller than the wavelength, and a value for a range is a mean over photon energy.", "r²SCAN puts the filled d bands of Cu too high, so any transitions from them begin too low, in a true metal by some tenths of an eV. r²SCAN misplaces the f levels of La, so the transitions from or to them are unreliable.", "The lowest plasmon is taken as the first energy at which ε₁ rises through zero with an ε₂ under 2, or under 5 if that zero is sharp. The strongest peak of energy loss can lie far higher. Over 8 eV ε₁ often grazes zero, so the plasmon can be many eV wide, and another zero could have counted. Its energy hasn't been tested against measurement."], "structure": {"cell": {"a": 4.836, "b": 12.362, "c": 6.493, "beta": 111.09}, "sites": [["La", "2a", 0, 0, 0], ["Cu", "2c", 0, 0, 0.5], ["Cu", "8j", 0.1162, 0.3831, 0.2352], ["Cu", "8j", 0.1706, 0.1782, 0.3608], ["Zn", "2d", 0, 0.5, 0.5], ["Zn", "4e", 0.25, 0.25, 0]], "relaxed_in": "r²SCAN", "starting_structure": "a guess, made by putting other elements into a known structure and scaling its cell"}, "values": {"unscreened_plasma_energy_of_free_electrons_eV": 4.76, "least_unscreened_plasma_energy_over_polarisations_eV": 3.98, "polarisation_of_plasmon_and_onset": "in the direction in which the crystal conducts best", "lowest_plasmon_eV": 12.16, "interband_onset_eV": null, "reflectance_percent": {"450 nm": 57, "550 nm": 63, "633 nm": 75, "650 nm": 76}, "permittivity_at_633_nm": {"ε1": -15, "ε2": 13}, "interband_ε2": {"0.5 eV": 119, "0.75 eV": 79, "1 eV": 52, "1.25 eV": 31, "1.5 eV": 24, "2 eV": 12, "3 eV": 11, "5 eV": 6.0}, "plasmonic_quality_−ε1/ε2_at_633_nm": 1.2, "colour_CIELAB": {"L*": 85, "a*": 5, "b*": 8, "C*": 9}, "sunlight_absorbed_by_an_opaque_piece_percent": 28, "daylight_through_a_10_nm_film_percent": 33, "width_of_hyperbolic_range_eV": 0.0, "absorption_of_a_small_sphere_in_water_um2_per_um3": {"400 to 700 nm": 20, "700 to 1350 nm": 2.8}, "mean_interband_ε2_from_800_to_2500_nm": 56}, "ground_state": {"method": "r²SCAN", "program": "dft", "energy_above_hull_meV_per_atom": 52, "magnetic_order": "none"}, "notes_on_the_results": {"notes": ["The free electrons' plasma energy is 4.76 eV (5.3 nearly perpendicular to the ab plane, 4.9 along b and 4.0 at 5° from a). The plasmon is given for light polarised in the direction in which the crystal conducts best. With the transitions between bands, the lowest plasmon lies at 12.16 eV, where that polarisation's ε₁ rises through zero and ε₂, with the free electrons' part, is 1.3.", "For light polarised in the direction in which the crystal conducts best, the ε₂ of the transitions between bands is already over 1 at 0.3 eV, the lowest energy that is looked at, so no onset is given. A clear window, in which it stays under 1 just above the plasmon, is looked for only where the plasmon lies under 5 eV.", "At 633 nm, depending on the polarisation, the reflectance runs from 70 to 80%, a contrast of 9 points by the unrounded values.", "The absorption of a small sphere of it in water has no strong, clear peak between 0.5 and 5 eV, but rises to 85 μm² per μm³ by 5 eV. The sphere's plasmon needs ε₁ near −3.5 and a small ε₂."]}, "run_times": {"this_property": ["r²SCAN single point with independent-particle optics (13 atoms, 375 k-points, 180 bands, k·p interpolation between the k-points): 2.2 min on 16 vCPUs (Intel Xeon)."]}}